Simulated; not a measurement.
{"formula": "CaYbH2Cl2", "space_group": "P4mm", "property": "effective masses", "method": {"name": "r²SCAN without spin–orbit coupling or phonons, as the bare bands' conductivity masses, averaged over each edge's carriers at 300 K", "program": "The DFT code and BoltzTraP2 26.3.1"}, "notes": ["A carrier's mass is the harmonic mean over directions.", "The distance to the next band is the least at one k-point, among the states within 0.1 eV of the edge.", "Spin–orbit coupling on its heavy atoms can change the masses markedly.", "Values are capped at 50 mₑ. A heavier mass is only rough, and the interpolation's noise can make it far too light.", "r²SCAN puts ytterbium's filled 4f states too high, so the holes here may be theirs where a real crystal's aren't.", "Coordinates of k are in the reciprocal axes of the conventional cell.", "The remaining notes are on the crystal's structure and ground state.", "r²SCAN binds trivalent Yb too weakly, by about 0.6 eV for each Yb atom beyond its usual error, and divalent YbCl₂ by 0.4, in our tests against measurement.", "r²SCAN puts ytterbium's filled 4f states too high, so the real gap may be much wider than r²SCAN's.", "The ground state's two gaps alone don't show whether spin–orbit coupling has inverted the bands.", "With spin–orbit coupling a gap in r²SCAN is usually too narrow, unless the bands are inverted, so it needn't be nearer the real one than the gap without."], "caution": "Some of these results are doubtful; see the notes after them.", "structure": {"cell": {"a": 3.781, "c": 6.89}, "sites": [["Ca", "1a", 0, 0, 0], ["Yb", "1b", 0.5, 0.5, 0.3836], ["H", "2c", 0.5, 0, 0.1946], ["Cl", "1a", 0, 0, 0.5381], ["Cl", "1b", 0.5, 0.5, 0.8422]], "relaxed_in": "r²SCAN", "starting_structure": "a calculated one from the Open Quantum Materials Database"}, "values": {"electron_mass_mₑ": 0.64, "electron_masses_by_direction_mₑ": {"in the ab plane": 0.52, "along c": 1.1}, "electron_density_of_states_mass_mₑ": 0.67, "effective_density_of_conduction_states_at_300_K_per_cm3": 1.4e+19, "conduction_bottom_at": "Z", "distance_to_the_next_conduction_band_eV": 1.07, "hole_mass_mₑ": "over 50", "hole_masses_by_direction_mₑ": {"in the ab plane": "over 50", "along c": "over 50"}, "hole_density_of_states_mass_mₑ": "over 50", "valence_top_at": "X", "distance_to_the_next_valence_band_eV": 0.0}, "ground_state": {"method": "r²SCAN", "program": "dft", "energy_above_hull_meV_per_atom": 4, "magnetic_order": "none"}, "notes_on_the_results": {"notes": ["Holes, whose edge lies at X: 150 mₑ in the ab plane and 250 along c, with a harmonic mean of 170. Their density-of-states mass, with all bands and valleys, is 100 mₑ. At the edge's own wavevector, the next band lies 0.03 eV lower. Among the states within 0.1 eV of the edge, that vertical distance falls to zero.", "HSE06 puts the valence top near k = (0.17, 0.17, 0.5), so the holes' masses may differ from these.", "The gap of these bands, 0.55 eV, is well under HSE06's, 2.63, so their edges may be other states than the real ones, or have other shapes."], "on_the_method": {"known_error": "We have no test on bands as narrow as its holes', whose masses depend strongly on the functional, and whose real carriers often hop as small polarons."}}, "run_times": {"this_property": ["r²SCAN single point with band energies, 5 runs (6 atoms, 216 k-points): from 7 s (bands at 65 k-points) to 29 s (bands at 320 k-points) on 4 vCPUs (Intel Xeon), summing to 90 s.", "BoltzTraP2, band interpolation and Boltzmann transport (6 atoms, 8 bands, 177 irreducible k-points): 6 s on 4 vCPUs (AMD EPYC).", "Together these used 6.4 vCPU-minutes."]}}